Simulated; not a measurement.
{"reaction": "HfCl3(NiPr2) → HfHCl3 + iPrN=CMe2", "what": "β-Hydride elimination from NiPr2 in trichloro(diisopropylamido)hafnium, in the gas", "ligands": {"NiPr2": "diisopropylamido"}, "about": "Each species is calculated as one uncharged molecule in vacuum, in its lowest form found, whatever its form in a real solid, liquid or vapour. Molecules are chosen to fill series, and some have never been made.", "series": ["β-Hydride elimination from NiPr2 in MCl3(NiPr2), in the gas", "β-Hydride elimination from X in HfCl3X, in the gas", "β-Hydride elimination from NiPr2 in Hf(NiPr2)Z3, in the gas"], "method": {"program": "The DFT code, in Gaussian basis sets, with all electrons and scalar relativity (X2C).", "structures": "Shapes, conformers and spins were searched with the learned potential OrbMol-v2. The lowest few of each spin were then relaxed in PBE0-D3(BJ), which also gave the harmonic vibrations. That used x2c-TZVPPall on C and H, and the energies' basis on other atoms.", "energies": "Single points on those structures, each with a search for lower electronic states, in x2c-TZVPPall (quadruple zeta from K on) with added diffuse functions, and with no counterpoise correction. Open shells are unrestricted, and so is a singlet where that lowers it. Each species has the spin that is lowest in ωB97M-V, which is the main method. ωB97M(2) is a double hybrid.", "CCSD(T)": "On restricted Hartree–Fock orbitals, in x2c-TZVPPall, plus MP2's change on going to x2c-QZVPPall with added diffuse functions. Hf to Hg instead have cc-pwCVTZ-PP and cc-pwCVQZ-PP, with core potentials. The valence is correlated, with any shells just under it, and the rest is frozen. It isn't extrapolated to a complete basis.", "thermal_terms": "An ideal gas at 1 bar, of rigid rotors with PBE0-D3(BJ)'s unscaled harmonic vibrations. The entropy of modes under about 100 cm⁻¹ is damped by Grimme's formula. Only one conformer counts, so entropies and free energies of floppy molecules are rough. All the methods share these terms, and the spin–orbit shift.", "charges_and_bond_orders": "Intrinsic charges and spin populations come from the DFT code's own form of intrinsic atomic orbitals, and bond orders are Wiberg–Mayer indices in similar orbitals.", "spin_orbit_coupling": "Its shift is that of self-consistent two-component PBE0, in a triple-zeta basis with spin–orbit core potentials on heavy atoms. A light degenerate radical has its first-order lowering instead, and a free F, Cl or Br atom has its hydride's shift plus that lowering (an atom's from the DFT code's built-in PBE atom)."}, "check_against_measurements": "This kind of step is unchecked, as the check had no such case. On 16 measured enthalpies of reductive elimination (of H2, CH4, SiH4 or a halogen, mostly from groups 13 and 14), ωB97M-V is off by a mean of 11 kJ/mol (3.7%), and passes the marks that were set beforehand.", "check_of_the_search": "Of 139 random reactions that were searched again, with 2.5 times the effort and other random starts, 0 of 263 species and 2 of 32 saddles came out over 4 kJ/mol lower. The largest fall in a barrier was 41 kJ/mol (13%). The reaction enthalpies moved by a mean of 0.1 kJ/mol (0.04%). That leaves out 1 whose repeat hadn't ended.", "products_less_reactants": {"enthalpy_at_298_K_kJ_per_mol": {"ωB97M-V": 210.3, "PBE0-D3(BJ)": 218.5, "r²SCAN-D4": 212.8, "ωB97M(2)": 222.2, "CCSD(T)": 221.1}, "agreement": "The 5 values agree on its sign. They span 12 kJ/mol, or 6% of ωB97M-V's.", "its_parts_kJ_per_mol": {"ωB97M-V electronic energy": 229.7, "spin–orbit shift": -0.2, "PBE0-D3(BJ) zero-point energy": -20.1, "heating to 298 K": 0.9}, "PBE0-D3(BJ)_entropy_at_298_K_J_per_mol_K": 197, "ωB97M-V_Gibbs_energy_at_1_bar_kJ_per_mol": {"298 K": 152, "500 K": 110, "700 K": 69}, "D3(BJ)_dispersion's_part_of_PBE0's_value_kJ_per_mol": 28.8}, "barrier": {"path": "One step, in the reactant's spin, in which a hydrogen moves from the ligand's β carbon to the centre, through a four-membered ring. No other mechanism was searched, and one may be faster.", "search": "It's the lowest found in 24 tries with the learned potential OrbMol-v2, refined in PBE0-D3(BJ). It was followed downhill to both sides in PBE0-D3(BJ) too.", "check_against_measurements": "This reaction counts as unchecked, as the check had too few cases like it. A check on 9 measured activation energies (of β-hydride elimination from alkyls of B, Al and Ga, and of the decay of SiH4, Si2H6 and GeH4) missed its marks, as only 5 gave a saddle in PBE0. With ωB97M-V added for such saddles, 9 of the same cases give one, and ωB97M-V is off by a mean of 10 kJ/mol (6.3%), and most on Si2H6, whose saddle lies under its products. Its changes between like molecules are 83% off, and too few are clear for a verdict.", "notes": ["In enthalpy the saddle lies below the separate products, so parting those takes more than this barrier."], "from_the_separate_reactants_to_the_saddle_without_tunnelling": {"enthalpy_at_298_K_kJ_per_mol": {"ωB97M-V": 163.5, "PBE0-D3(BJ)": 169.7, "r²SCAN-D4": 164.4, "ωB97M(2)": 169.6, "CCSD(T)": 174.0}, "agreement": "The 5 values agree on its sign. They span 10 kJ/mol, or 6% of ωB97M-V's.", "its_parts_kJ_per_mol": {"ωB97M-V electronic energy": 178.9, "spin–orbit shift": 0.1, "PBE0-D3(BJ) zero-point energy": -14.3, "heating to 298 K": -1.2}, "PBE0-D3(BJ)_entropy_at_298_K_J_per_mol_K": -4, "ωB97M-V_Gibbs_energy_at_1_bar_kJ_per_mol": {"298 K": 165, "500 K": 164, "700 K": 164}, "D3(BJ)_dispersion's_part_of_PBE0's_value_kJ_per_mol": 0.7}, "saddle_in_PBE0-D3(BJ)": {"imaginary_wavenumber_cm⁻¹": 109, "breaking": [{"bond": "C–H", "length_Å": 2.081, "order": 0.1}, {"bond": "Hf–N", "length_Å": 2.283, "order": 0.45}], "forming": [{"bond": "Hf–H", "length_Å": 1.876, "order": 0.63}], "moving_hydrogen's_intrinsic_charge_e": -0.31, "centre's_intrinsic_charge_e": 1.17, "atoms_Å": "Hf 0.000 0.000 0.000; Cl 1.113 -1.942 0.822; Cl 1.123 0.039 -2.052; Cl -2.243 -0.339 -0.489; C -1.717 -0.532 3.072; C -1.100 0.853 2.995; C -0.714 1.306 4.397; N 0.090 0.801 2.136; C 0.749 1.869 1.805; C 2.131 1.675 1.254; C 0.386 3.275 2.146; H -2.577 -0.518 3.742; H -2.065 -0.888 2.103; H -0.986 -1.246 3.456; H -1.835 1.552 2.571; H 0.026 0.620 4.812; H -0.300 2.313 4.422; H -1.593 1.290 5.042; H 0.098 1.865 -0.171; H 2.304 0.670 0.851; H 2.387 2.425 0.510; H 2.824 1.754 2.100; H 0.984 3.604 3.001; H 0.636 3.919 1.304; H -0.667 3.390 2.387"}}, "rates": {"method": "Transition-state theory for this one path, with no tunnelling or recrossing. It's capped where the step or its reverse would outrun the collisions of hard spheres 5 Å across. It's the forward rate alone, in the high-pressure limit, so a small molecule at a reactor's pressure can be far slower, and a surface far faster. The rates aren't checked against measurements, and an error of 10 kJ/mol changes one 8-fold at 300 °C. The methods share their entropies, whose error can be tenfold too, and isn't in the spread.", "200 °C": {"log10_of_the_rate_per_s": {"ωB97M-V": -5.2, "PBE0-D3(BJ)": -5.8, "r²SCAN-D4": -5.3, "ωB97M(2)": -5.8, "CCSD(T)": -6.3}, "spread_across_methods_in_powers_of_ten": 1.2, "in_ωB97M-V": {"set_by": "the saddle", "ΔH_kJ_per_mol": 163, "log10_of_the_prefactor_of_exp(−ΔH/RT)_per_s": 12.9}}, "300 °C": {"log10_of_the_rate_per_s": {"ωB97M-V": -1.9, "PBE0-D3(BJ)": -2.4, "r²SCAN-D4": -2.0, "ωB97M(2)": -2.4, "CCSD(T)": -2.8}, "spread_across_methods_in_powers_of_ten": 1.0, "in_ωB97M-V": {"set_by": "the saddle", "ΔH_kJ_per_mol": 163, "log10_of_the_prefactor_of_exp(−ΔH/RT)_per_s": 13.0}}, "400 °C": {"log10_of_the_rate_per_s": {"ωB97M-V": 0.4, "PBE0-D3(BJ)": 0.0, "r²SCAN-D4": 0.4, "ωB97M(2)": 0.0, "CCSD(T)": -0.4}, "spread_across_methods_in_powers_of_ten": 0.8, "in_ωB97M-V": {"set_by": "the saddle", "ΔH_kJ_per_mol": 163, "log10_of_the_prefactor_of_exp(−ΔH/RT)_per_s": 13.1}}}, "species": [{"species": "HfCl3(NiPr2)", "name": "trichloro(diisopropylamido)hafnium", "formula": "C6H14Cl3HfN", "spin": "singlet", "starts_relaxed": {"by the learned potential": 32, "by DFT, until clearly higher": 1}, "in_PBE0-D3(BJ)": {"bonds_to_the_centre": [{"ligand": "Cl", "count": 1, "distances_Å": {"Hf–Cl": 2.325}, "bond_order": 1.04, "relaxed_force_constant_N_per_m": 240, "ligand's_intrinsic_charge_e": -0.33}, {"ligand": "Cl", "count": 2, "distances_Å": {"Hf–Cl": 2.341}, "bond_order": 0.96, "relaxed_force_constant_N_per_m": 228, "ligand's_intrinsic_charge_e": -0.38}, {"ligand": "NiPr2", "count": 1, "distances_Å": {"Hf–N": 1.965}, "bond_order": 1.13, "relaxed_force_constant_N_per_m": 387, "ligand's_intrinsic_charge_e": -0.15}], "angles_degrees": {"Cl–Hf–Cl": [111], "Cl–Hf–N": [108]}, "centre's_charge_e": {"intrinsic": 1.23, "Bader": 2.41}, "dipole_moment_D": 3.96, "highest_filled_level_eV": -7.14, "orbital_gap_eV": 5.81, "zero_point_energy_kJ_per_mol": 520.4, "entropy_at_298_K_J_per_mol_K": 540, "strongest_harmonic_infrared_bands_[cm⁻¹,km/mol]": [[372, 86], [380, 60], [1232, 90], [2876, 55], [3133, 78]], "atoms_Å": "Hf 0.000 0.000 0.000; Cl -1.389 -1.815 0.429; Cl 2.130 -0.709 -0.666; Cl -0.947 1.421 -1.600; C -1.790 1.072 3.102; C -0.275 0.943 3.043; C 0.202 -0.338 3.709; N 0.203 1.024 1.665; C 1.083 2.147 1.316; C 2.411 2.096 2.056; C 0.387 3.493 1.444; H -2.138 1.060 4.136; H -2.120 2.000 2.635; H -2.264 0.238 2.578; H 0.155 1.787 3.592; H -0.216 -1.211 3.203; H 1.290 -0.413 3.676; H -0.116 -0.372 4.753; H 1.331 2.033 0.238; H 2.912 1.143 1.882; H 3.067 2.900 1.719; H 2.261 2.219 3.131; H 0.122 3.695 2.484; H 1.044 4.297 1.108; H -0.523 3.515 0.844"}}, {"species": "HfHCl3", "name": "trichlorohydridohafnium", "formula": "HCl3Hf", "spin": "singlet", "starts_relaxed": {"by the learned potential": 16, "by DFT, until clearly higher": 3}, "in_PBE0-D3(BJ)": {"bonds_to_the_centre": [{"ligand": "H", "count": 1, "distances_Å": {"Hf–H": 1.811}, "bond_order": 0.86, "relaxed_force_constant_N_per_m": 187, "ligand's_intrinsic_charge_e": -0.29}, {"ligand": "Cl", "count": 3, "distances_Å": {"Hf–Cl": 2.302}, "bond_order": 1.09, "relaxed_force_constant_N_per_m": 259, "ligand's_intrinsic_charge_e": -0.31}], "angles_degrees": {"Cl–Hf–Cl": [113], "Cl–Hf–H": [105]}, "centre's_charge_e": {"intrinsic": 1.22, "Bader": 2.36}, "dipole_moment_D": 0.23, "highest_filled_level_eV": -9.23, "orbital_gap_eV": 7.09, "zero_point_energy_kJ_per_mol": 25.6, "entropy_at_298_K_J_per_mol_K": 350, "strongest_harmonic_infrared_bands_[cm⁻¹,km/mol]": [[384, 103], [529, 183], [1800, 208]], "atoms_Å": "Hf 0.000 0.000 0.000; H 1.319 -0.988 -0.750; Cl 0.841 2.140 0.123; Cl -0.373 -0.956 2.061; Cl -1.790 -0.197 -1.434"}}, {"species": "iPrN=CMe2", "name": "N-isopropyl-2-propanimine", "formula": "C6H13N", "smiles": "CC(C)=NC(C)C", "spin": "singlet"}], "run_times": ["search over shapes, conformers and spins, with the learned potential OrbMol-v2, 3 runs (5 to 25 atoms): 17 to 241 s each on 4 vCPUs (AMD EPYC).", "PBE0-D3(BJ) relaxations and vibrations, in the DFT code (25 atoms): 403 s on 16 vCPUs (AMD EPYC).", "single points in four functionals, with PBE0's charges and bond orders, in the DFT code, 2 runs (25 atoms): 200 to 216 s each on 16 vCPUs (AMD EPYC).", "PBE0-D3(BJ) relaxations and vibrations, in the DFT code (5 atoms): 387 s on 4 vCPUs (AMD EPYC).", "single points in four functionals, with PBE0's charges and bond orders, in the DFT code (5 atoms): 98 s on 4 vCPUs (AMD EPYC).", "PBE0-D3(BJ) relaxations and vibrations, in the DFT code (20 atoms): 37 s on 8 vCPUs (AMD EPYC).", "single points in four functionals, with PBE0's charges and bond orders, in the DFT code (20 atoms): 65 s on 8 vCPUs (AMD EPYC).", "PBE0 single points without and with spin–orbit coupling, in the DFT code, 2 runs (25 atoms): 50 to 65 s each on 8 vCPUs (AMD EPYC).", "CCSD(T) in a triple-zeta basis, and MP2 in a quadruple-zeta one, in the DFT code, 2 runs (25 atoms): 50 to 52 s each on one H200.", "PBE0 single points without and with spin–orbit coupling, in the DFT code, 2 runs (5 to 20 atoms): 10 to 14 s each on 4 vCPUs (AMD EPYC).", "CCSD(T) in a triple-zeta basis, and MP2 in a quadruple-zeta one, in the DFT code, 2 runs (5 to 20 atoms): 28 to 142 s each on 16 vCPUs (AMD EPYC).", "search for the saddle point, with the learned potential OrbMol-v2 (25 atoms): 541 s on 4 vCPUs (AMD EPYC).", "PBE0-D3(BJ) saddle search and vibrations, in the DFT code (25 atoms): 1,246 s on 16 vCPUs (AMD EPYC)."]}